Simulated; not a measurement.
{"formula": "TiS3", "space_group": "P2_1/m", "property": "point defect", "of": {"defect": "Ti vacancy"}, "method": {"name": "r²SCAN+rVV10 supercell at one k-point, searched from several starting structures in PBEsol, corrected for its size, and set against HSE06's band edges", "program": "VASP 6.6.1, with our DFT code for the band edges and the permittivity, and pydefect 0.10.1 for the correction", "known_error": "This sort of defect wasn't checked systematically, but donors' levels deeper than 0.1 eV were 0.4 eV from measured ones on average, and anion vacancies' 0.6 eV; formation energies were 0.5 eV off for Schottky and Frenkel pairs, nearly all in halides, and a like calculation of neutral oxygen vacancies was 0.8 eV off."}, "notes": ["Charges from +2 to −2 were calculated, in a supercell of 48 atoms whose images lie 9.6 Å apart. There, at one mean-value k-point, away from Γ, VASP relaxed twelve defect structures with PBEsol, and then, with r²SCAN+rVV10, the best at each charge that the defect held. A relaxation stops, often at its first step in the second functional, once it is predicted to gain under 4 meV more in the first or 8 meV in the second, and that gain is counted. One that runs out of steps may have up to 50 meV left. The size correction (after Kumagai and Oba) uses a static permittivity of 7 to 21 by axis, from our DFT code's perturbation theory with r²SCAN. That functional gives this crystal a direct gap of only 0.52 eV, so the permittivity is a rough one, from a coarse k-mesh that avoids the points of high symmetry.", "Two or more of the vacancy's holes can bond the anions around it in many ways, and the search began from few of those. In our tests on cations' vacancies a wider one lowered some states by over 1 eV, and changed the stable charges of 25 of 38, mostly by adding a positive one low in the gap. So at the charges that hold that many holes the energy may be too high, and a stable charge or a level may be missing or wrong. Whether a charge more positive than 0 is stable isn't known, since that turns on an energy that this method can't give."], "caution": "Some of these results are doubtful; see the notes after them.", "structure": {"cell": {"a": 4.996, "b": 3.403, "c": 8.818, "beta": 97.44}, "sites": [["Ti", "2e", 0.2155, 0.25, 0.3476], ["S", "2e", 0.0293, 0.25, 0.822], ["S", "2e", 0.6227, 0.25, 0.8254], ["S", "2e", 0.7381, 0.25, 0.4498]], "relaxed_in": "r²SCAN+rVV10", "starting_structure": "a measured one from the Crystallography Open Database"}, "values": {"host_band_gap_eV": 1.09, "stable_charges": null, "transition_levels": [{"charges": "0/-1", "above_valence_band_eV": null, "below_conduction_band_eV": null}, {"charges": "-1/-2", "above_valence_band_eV": 0.72, "below_conduction_band_eV": 0.37}], "formation_energy_with_fermi_level_at_valence_band_top_eV": {"0": null, "-1": 3.08, "-2": 3.8}, "formation_energy_with_fermi_level_in_mid_gap_eV": 2.54, "growth_for_these_energies": {"favours_the_defect": "most", "chemical_potentials_from_elements_at_0_K_eV": {"Ti": -4.64}, "in_equilibrium_with": ["elemental S"]}, "opposite_growth": {"chemical_potentials_from_elements_at_0_K_eV": {"Ti": -4.35}, "in_equilibrium_with": ["solid TiS₂ from the Materials Project"], "adds_to_formation_energy_eV": 0.3}, "unpaired_electrons": {"-1": 1, "-2": 0}, "capture_of_a_carrier": {"charge_before": -2, "captures": "hole", "zero_phonon_line_eV": 0.72, "relaxation_energy_eV": 0.08, "mean_phonon_energy_meV": null, "huang_rhys_factor": null, "classical_barrier_to_nonradiative_capture_eV": null, "emission_peak_if_radiative_eV": 0.64, "emission_width_at_300_K_eV": 0.15}}, "ground_state": {"method": "r²SCAN+rVV10", "program": "our DFT code", "energy_above_hull_meV_per_atom": 0, "magnetic_order": "none"}, "notes_on_the_results": {"notes": ["Aligned by the mean electrostatic potential, HSE06's valence-band top lies 0.25 eV below r²SCAN+rVV10's, and its conduction-band bottom 0.35 eV above r²SCAN+rVV10's, whose gap is 0.48 eV with the supercell's settings. Unless it is said below, a deep level stays put while those edges move, so its depth changes by that edge's shift.", "The level (0/−1) isn't given: a further hole may well be held like the one before it, but this method can't show how deeply. Whatever that state's energy, the charges +1 and −1 cross 0.40 eV above the valence-band top and 0.68 eV below the conduction-band bottom, so the acceptor level is at least that deep.", "At a charge of −1, with one unpaired electron and 60% of the atoms' spin on six S, its 8 nearest S (at first 2.46 to 2.66 Å away) move by up to 0.3 Å outwards. At a charge of +1, with one unpaired electron and 70% of the atoms' spin on four S, its 8 nearest S (at first 2.46 to 2.66 Å away) move by up to 0.4 Å outwards and 0.4 Å inwards. At a charge of −2, its 8 nearest S (at first 2.46 to 2.66 Å away) move by up to 0.3 Å outwards.", "At a charge of −2 the defect can capture a hole from the valence-band top, which frees 0.72 eV. The atoms then move, by 1.1 amu^½ Å in mass-weighted distance, and give 0.08 eV to phonons, so the emission peaks at 0.64 eV. Of that relaxation, 0.04 eV is the correction for the cell's size, mostly for the ions' polarisation beyond it. The motion and its forces are only those within the cell. They relax too little within the cell for the phonons' energy to be told from noise, but by a classical estimate the band is 0.15 eV wide at half its height at 300 K. As it came, that energy is 34 meV, for a Huang–Rhys factor of 2.3, which is only for information. The two states' parabolas cross 1.3 eV up, which is the classical barrier to capture without light. Any error in HSE06's gap passes into these energies. With so little relaxation the barrier can't be told from noise either. In our tests in GaN, this method's emission peaks were 0.15 to 0.9 eV too low.", "These further numbers aren't settled. By r²SCAN+rVV10's own states, at +2, +1, 0, −1 and −2, (0/−1) lies 0.13 eV inside the valence band. A carrier in a wide orbital is counted from its band edge there, and moves with it from r²SCAN to HSE06. The energy of so spread a hole depends on the cell. At its one k-point, the perfect crystal's highest filled level lies 0.24 eV below the valence-band top.", "These numbers aren't settled, and are only for information. The charges that came out stable are +1, −1 and −2. With the Fermi level at the valence-band top, the formation energy came out at 3.08 eV at a charge of +2, 2.27 eV at +1 and 3.01 eV or less at 0. A bound isn't a run's energy, but that of the next charge with a weakly bound carrier added. Counted from the valence-band top, the runs put the level (+1/−1) at 0.40 eV.", "The remaining notes are on the crystal's structure and ground state.", "Learned potentials relaxed some other structures of this formula and put them higher, and DFT didn't calculate them, so one may still be lower.", "In r²SCAN+rVV10, a gap as narrow as this crystal's is often half the real one, or less."]}, "run_times": {"this_property": ["Our DFT code, r²SCAN single point, 2 runs (8 atoms): 4 s (72 k-points) and 7 s (288 k-points) on 4 vCPUs.", "Our DFT code, r²SCAN single point with band energies, 4 runs (8 atoms, 150 k-points): from 5 s (bands at 4 k-points) to 11 s (bands at 244 k-points) on 4 vCPUs, summing to 31 s.", "Our DFT code, HSE06 single point with band energies (8 atoms, 120 k-points, bands at 2 k-points): 48 s on 16 vCPUs (AMD EPYC).", "Our DFT code, r²SCAN DFPT permittivity and Born charges with their ground state (8 atoms, 70 k-points): 3.3 min on 4 vCPUs (Intel Xeon 6975P-C).", "Our DFT code, r²SCAN DFPT Γ-point phonons with their ground state (8 atoms, 70 k-points): 9.9 min on 4 vCPUs (Intel Xeon 6975P-C).", "pydefect, finite-size charge corrections, 15 runs: 2 to 3 s each on 4 vCPUs, summing to 32 s.", "Its runs, timed or not, include those on the perfect crystal, and any on an element, but not those behind its hull of competing phases."]}}